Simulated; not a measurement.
{"formula": "Bi2Mo2O9", "space_group": "P2_1/c", "property": "relaxed structure and ground state", "method": {"name": "SCAN", "program": "VASP 6.6.1", "in_general": "The crystal is relaxed with density functional theory in VASP, a plane-wave PAW code, using SCAN, a meta-GGA functional, with spin. DFT starts from a learned potential's guess (PET-MAD or PET-OMat) where that lies near the starting structure, and from the starting structure too where the guess goes far. A few collinear magnetic orders are tried wherever a moment survives, and the relaxation keeps the starting symmetry unless such an order lowers it. All this is at 0 K, for perfectly ordered crystals, without zero-point energy, spin–orbit coupling, a Hubbard U or long-range dispersion forces. VASP gives the energies, forces and stresses, and our own optimiser moves the atoms and the cell, with the stress corrected for the finite cutoff.", "caveats": ["Spin–orbit coupling, which is left out, may narrow this gap. In our tests on 266 insulators with bismuth, pooled over methods from PBE and r²SCAN to hybrids and G₀W₀, it took 0.45 eV off the gap in the median, and up to 1.7."]}, "values": {"volume_Å3_per_atom": 14.73, "density_g_per_cm3": 6.54, "formation_energy_eV_per_atom": -1.803, "band_gap_eV": 2.97, "least_direct_gap_eV": 3.01, "magnetic_order": "none"}, "structure": {"cell": {"a": 11.847, "b": 10.82, "c": 16.776, "beta": 134.58}, "sites": [["Bi", "4e", 0.0045, 0.124, 0.2436], ["Bi", "4e", 0.3383, 0.6236, 0.2525], ["Bi", "4e", 0.3461, 0.621, 0.6033], ["Bi", "4e", 0.3562, 0.1196, 0.5987], ["Mo", "4e", 0.0056, 0.6259, 0.9218], ["Mo", "4e", 0.0076, 0.6276, 0.589], ["Mo", "4e", 0.3264, 0.6226, 0.9166], ["Mo", "4e", 0.3361, 0.1323, 0.9193], ["O", "4e", 0.0833, 0.242, 0.6806], ["O", "4e", 0.0882, 0.5088, 0.9021], ["O", "4e", 0.0947, 0.0081, 0.908], ["O", "4e", 0.1005, 0.7406, 0.6973], ["O", "4e", 0.1355, 0.2073, 0.0355], ["O", "4e", 0.1464, 0.0528, 0.5978], ["O", "4e", 0.156, 0.5619, 0.6004], ["O", "4e", 0.1677, 0.69, 0.0585], ["O", "4e", 0.2072, 0.512, 0.8081], ["O", "4e", 0.2159, 0.2544, 0.8982], ["O", "4e", 0.2168, 0.7429, 0.9091], ["O", "4e", 0.2218, 0.0137, 0.8189], ["O", "4e", 0.4299, 0.5456, 0.0437], ["O", "4e", 0.4416, 0.0659, 0.0545], ["O", "4e", 0.455, 0.6919, 0.9079], ["O", "4e", 0.4579, 0.1861, 0.9033], ["O", "4e", 0.4673, 0.7352, 0.753], ["O", "4e", 0.4725, 0.0057, 0.7471]], "relaxed_in": "SCAN", "starting_structure": "a measured one from the Crystallography Open Database", "before_relaxation": {"space_group": "P2_1/c", "cell": {"a": 11.899, "b": 10.813, "c": 16.86, "beta": 134.76}, "sites": [["Bi", "4e", 0.0027, 0.1232, 0.2441], ["Bi", "4e", 0.3408, 0.6228, 0.253], ["Bi", "4e", 0.345, 0.6229, 0.6033], ["Bi", "4e", 0.3566, 0.1209, 0.6002], ["Mo", "4e", 0.0053, 0.625, 0.9216], ["Mo", "4e", 0.0079, 0.6272, 0.5893], ["Mo", "4e", 0.3301, 0.623, 0.9173], ["Mo", "4e", 0.3365, 0.1321, 0.9209], ["O", "4e", 0.075, 0.241, 0.674], ["O", "4e", 0.079, 0.505, 0.899], ["O", "4e", 0.091, 0.006, 0.907], ["O", "4e", 0.098, 0.74, 0.694], ["O", "4e", 0.137, 0.2, 0.038], ["O", "4e", 0.143, 0.056, 0.595], ["O", "4e", 0.158, 0.563, 0.605], ["O", "4e", 0.168, 0.687, 0.056], ["O", "4e", 0.211, 0.512, 0.808], ["O", "4e", 0.214, 0.249, 0.899], ["O", "4e", 0.22, 0.743, 0.909], ["O", "4e", 0.227, 0.011, 0.823], ["O", "4e", 0.432, 0.546, 0.044], ["O", "4e", 0.436, 0.066, 0.053], ["O", "4e", 0.449, 0.692, 0.903], ["O", "4e", 0.453, 0.187, 0.903], ["O", "4e", 0.467, 0.739, 0.752], ["O", "4e", 0.472, 0.007, 0.745]]}}, "measured": ["The calculation began from the structure of COD 1529758 (Chen and Sleight, Journal of Solid State Chemistry, 1986)."], "notes_on_the_results": {"notes": ["Relaxed Bi₂Mo₂O₉: space group P2_1/c, 104 atoms in the primitive cell, 14.73 Å³ per atom, 6.54 g/cm³", "Neighbours: Bi1 has 8 O at 2.34 to 2.56 Å [BiO₈ square antiprism]. Bi2 and Bi3 have 8 O at 2.16 to 2.85 Å. Bi4 has 8 O at 2.19 to 2.86 Å. Mo1, Mo2, Mo3 and Mo4 have 4 O at 1.73 to 1.80 Å [MoO₄ tetrahedron, angles 105 to 116°]. O1, O7, O9, O13 and O16 have 1 Mo at 1.74 to 1.78 Å and 1 Bi at 2.31 to 2.50 Å (Mo–O–Bi 133 to 144°). O2, O3, O10, O11, O14 and O15 have 1 Mo at 1.77 to 1.80 Å and 2 Bi (1 at 2.37 to 2.53 and 1 at 2.71 to 2.86 Å). O4, O6, O8 and O12 have 1 Mo at 1.77 to 1.80 Å and 2 Bi at 2.44 to 2.74 Å. O5 has 1 Mo at 1.73 Å and 1 Bi at 2.75 Å (Mo–O–Bi 132°). O17 and O18 have 3 Bi at 2.16 to 2.21 Å. The shortest Bi–Bi distance is 3.56 Å, Bi–Mo 3.78 Å and Mo–Mo 3.85 Å.", "Formation energy: −1.803 eV per atom, from rhombohedral Bi (space group R-3m), bcc Mo (space group Im-3m) and O₂ molecules.", "Magnetism: no moments survive from a start with parallel spins.", "Band gap (SCAN): 2.97 eV, indirect, from the zone-boundary point k = (0, 0, 0.5) to a point near k = (0.5, 0, −0.33). The least direct gap is 3.01 eV, at a point near k = (0.02, 0, 0.27). Spin–orbit coupling, which is left out, may narrow this gap. In our tests on 266 insulators with bismuth, pooled over methods from PBE and r²SCAN to hybrids and G₀W₀, it took 0.45 eV off the gap in the median, and up to 1.7. Here k is in the reciprocal axes of the conventional cell."]}, "run_times": {"this_calculation": ["The learned potential PET-MAD, first guess at the structure, which DFT may not use (104 atoms): 50 s on 4 vCPUs (AMD EPYC).", "VASP, SCAN single point (104 atoms, 4 k-points, spin-polarised, light settings): 3.1 h on 16 vCPUs (Intel Xeon).", "VASP, SCAN single point (104 atoms, 3×3×3 k-mesh): 80 min on 32 vCPUs (AMD EPYC).", "The learned potential PET-OMat, finite-difference Hessian to precondition DFT's relaxation (104 atoms): 70 s on 4 vCPUs (AMD EPYC).", "VASP, SCAN relaxation (104 atoms, 4 k-points, 24 steps): 7.6 h on 32 vCPUs (AMD EPYC).", "VASP, SCAN single point with band energies (104 atoms, 8 k-points, bands at 97 k-points): 6.9 h on 32 vCPUs (AMD EPYC).", "Together these used 556 vCPU-hours."]}}